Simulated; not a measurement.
{"property": "core-level binding energies and their shifts (XPS)", "surface": "hydroxylated monoclinic ZrO₂(-111), with 4.5 bridging OH per nm²", "species": "AcOH (acetic acid), adsorbed whole. 1 of its O is bonded to 1 Zr of the surface. It donates 1 hydrogen bond. Within the slab 1 Zr–O bond opened.", "structure_from": "r²SCAN+rVV10 in our DFT code relaxed it, after a search with a learned potential. It's the lowest structure found in which the adsorbate stays whole, but the search also met a lower product of a reaction. In that functional it lies at -1.54 eV from the clean slab and the free adsorbate.", "series": ["Core levels after adsorption of the carboxylic acids, RCOOH, on hydroxylated monoclinic ZrO₂(-111), with 4.5 bridging OH per nm², changing the group R", "Core levels after adsorption of AcOH on hydroxylated crystalline oxides, changing the oxide", "Core levels after adsorption of AcOH on monoclinic ZrO₂(-111), changing how the surface is ended"], "slab": "The slab was cut from the bulk crystal, with 3 trilayers, of which the lowest is held. Water was split on it, at places that were sought with the learned potential PET-MAD and ranked in r²SCAN+rVV10. Its back has the same ending, which is held too. Here its cell has 16 H, 80 O, 36 Zr and 2 C in all, on 1.33 nm², which makes 0.75 of the added species per nm². Every OH bridges two Zr, whereas half of those on the like face of HfO₂ are terminal, so the two differ in their sites as well as their cation.", "definition": "A binding energy is the energy that takes one electron out of that atom's core shell, with the other electrons relaxed and the nuclei held, as in the main line of an X-ray photoelectron spectrum (XPS). It counts from the clean face's vacuum level, with the substrate's own lines held where they are on the clean face, as spectra are aligned in practice. A measured spectrum counts from the sample's Fermi level, and so lies several eV lower, so it's the distances between the lines here, the substrate's included, that compare with one. A shift is this line less the other, so that a positive one is a higher binding energy. Its initial-state part is the change in the depth of the shell's Kohn–Sham level without a hole, and its final-state part is the rest, which is negative where the hole is better screened. Satellites, multiplets and vibrations are left out.", "method": "Plane-wave PAW DFT in VASP 6.6.1, in r²SCAN, HSE06 and PBEsol, all on that one structure, with a cutoff of 450 eV, real-space projectors, Gaussian smearing of 0.05 eV, the Γ point, and the Coulomb kernel cut off across the vacuum. The PAW files are H, O, Zr_sv and C. Each energy is the difference of two self-consistent total energies, with and without the hole (ΔSCF). The hole is spherical and has no spin, and the rest of the core is frozen. The runs have no spin. The electron leaves the slab. Our own classical correction turns the thin slab, with a hole in every cell, into a thick solid with one hole. It treats the hole as a charge in a layered dielectric (after Komsa and Pasquarello, Phys. Rev. Lett. 110, 095505, 2013), whose permittivity is the slab's own answer to a field in r²SCAN. With a hole the bands' fillings are held, with few or no empty bands, so VASP's warnings of too few bands and of their order are expected. The energy is minimised until a step gains under 3 meV, or for at most 16 steps (twice, if those still gain over 30), in PBEsol from the ground state's orbitals, and then in each other functional from the last one's. That aims at the state which grows out of the ground state, though where the hole pulls an empty level down, electrons can drift into it. Charges are Bader's, from critic2, and count the hole's own. They're only a rough guide to a shift, since a hole makes its atom's basin swell, and the border between two atoms of one element moves easily. So a species' gain of Bader electrons overstates what the hole draws from the slab, most of all where its atom is bonded to the surface. A bond here is a distance within about 0.4 Å of the sum of two covalent radii.", "scale": "The calculation gives only differences, so each functional is made to match one measured line of each element, which no shift depends on: O 1s at 539.9 eV in H2O gas (as given by Ozaki et al., 2016); C 1s at 290.84 eV in CH4 gas (as given by Wang and Chong, 2025); Zr 3d5/2 at 178.8 eV from the Fermi level in zirconium (as given by the X-Ray Data Booklet), with HSE06 made to match r²SCAN on ZrCl4 gas instead. ", "known_errors": "Our lab check was on OH, water and small molecules on oxides, half of them on TiO₂. r²SCAN missed 14 measured shifts between two lines of one element in one sample by 0.30 eV on average, or 11% of their mean size (HSE06 by 0.31 eV and PBEsol by 0.29 eV), and by 1.1 at most, and had the right sign in 14 of the 14 of 0.2 eV or more. It missed 4 distances between lines of unlike elements by 0.34 eV on average, or 0.16% (HSE06 by 0.26 eV and PBEsol by 0.53 eV), and by 0.5 at most. That met our own marks. It had no case like this one, with such a species on this sort of substrate, so these values' errors may be larger. A transition metal's own line in a compound is less sure: r²SCAN missed 6 measured shifts of Ti, Cr, Fe and Co between gases by 0.45 eV on average, or 18% (HSE06 by 0.30 eV). The scale of Zr is set in a metallic crystal, and carries over to other materials less well. On such scales r²SCAN's binding energies of gases were off from measurements by -0.1 to +0.1 eV for Sn, -1.2 to -0.3 eV for Ti, -1.1 to -0.3 eV for Cr, +0.3 to +0.4 eV for Fe and +0.2 to +0.9 eV for Co (at most 0.3%), and no other element was tested. A distance between such a line and another element's has that error too, and shifts between like compounds should be surer. On the molecules by which we chose the PAW files, r²SCAN's shifts differed on average from those of all-electron PySCF, whose whole core relaxes, by 0.03 eV for O (2%; 8 molecules; 0.05 eV in the final-state part alone), 0.05 eV for C (1%; 10 molecules; 0.03 eV in the final-state part alone) and 0.05 eV for Zr (2%; 4 molecules; 0.05 eV in the final-state part alone). In tests on a few insulators and semiconductors, a line moved by 0.03 eV on average and 0.16 at most with the holes twice as far apart, at the same coverage (21 holes, in PBEsol); by 0.03 eV on average and 0.10 at most with a thicker slab (9 holes, in PBEsol); by 0.01 eV on average and 0.08 at most with a finer k-mesh (15 holes, in PBEsol); by 0.03 eV on average and 0.13 at most with a cutoff of 600 eV and exact projectors (9 holes, in r²SCAN). Between our thin slabs of one compound, the distance of the substrate's own lines from each other varies by up to about 0.4 eV (0.7 in SrTiO₃). No shift of a surface species from a free molecule was checked against measurements, and such a one also has the error of the face's vacuum level. The lines are for this coverage, and include the field of the species in the other cells. In three PBEsol tests outside metals, a quarter of the coverage moved a line by 0.14 to 0.37 eV, or 14 to 27% of the species' change to the vacuum level. A line also depends on its structure: bonds 0.02 Å shorter moved one molecule's Hf 4f by 0.22 eV.", "substrate": {"about": "Its own lines are of a hole on one atom near the clean slab's middle, which is only 5 Å under its outermost atoms, moved by their initial-state shifts to the mean of that element's atoms there.", "binding_energy_eV": {"Zr 3d5/2": {"r²SCAN": 186.1, "HSE06": 186.12, "PBEsol": 185.78}, "O 1s": {"r²SCAN": 534.66, "HSE06": 534.63, "PBEsol": 534.83}}, "standard_deviation_of_those_atoms'_levels_in_r²SCAN_eV": {"Zr": 0.05, "O": 0.22}, "electronic_permittivity_in_the_slab's_middle_in_r²SCAN": 4.9, "change_of_the_vacuum_level_from_the_clean_face's_in_r²SCAN_eV": -0.14}, "lines": [{"line": "O 1s", "atom": "O1", "which_is": "O in AcOH, bonded to C, and to Zr of the surface", "atoms_like_it_with_itself": 1, "bond_lengths_ang": {"C": [1.24], "surface Zr": [2.22]}, "height_over_the_clean_face's_outermost_heavy_atom_ang": 0.7, "binding_energy_eV": {"r²SCAN": 536.84, "HSE06": 536.82, "PBEsol": 536.88}, "shifts": [{"from": "the substrate's own line", "eV": {"r²SCAN": 2.18, "HSE06": 2.19, "PBEsol": 2.05}, "initial-state_part_in_r²SCAN_eV": 0.82, "final-state_part_in_r²SCAN_eV": 1.36}, {"from": "free AcOH's O bonded to C", "eV": {"r²SCAN": -1.35, "HSE06": -1.37, "PBEsol": -1.38}, "initial-state_part_in_r²SCAN_eV": 0.36, "final-state_part_in_r²SCAN_eV": -1.71}], "in_r²SCAN": {"bader_charge_without_and_with_the_hole_e": [-1.27, -0.73], "species'_gain_of_bader_electrons_with_the_hole": 0.15, "correction_for_the_hole's_images_already_included_eV": 2.61}}, {"line": "C 1s", "atom": "C2", "which_is": "C in AcOH, bonded to 2 O and C", "atoms_like_it_with_itself": 1, "bond_lengths_ang": {"O": [1.24, 1.28], "C": [1.5]}, "height_over_the_clean_face's_outermost_heavy_atom_ang": 1.6, "doubt": "Its energy was slow to settle, probably as electrons drifted into a level that the hole pulls down. So every functional's value may include some or all of that transfer, and a measured line may be split, or lie higher. ", "binding_energy_eV": {"r²SCAN": 293.76, "HSE06": 294.08, "PBEsol": 293.59}, "shifts": [{"from": "free AcOH's C bonded to 2 O and C", "eV": {"r²SCAN": -1.5, "HSE06": -1.4, "PBEsol": -1.58}, "initial-state_part_in_r²SCAN_eV": 0.31, "final-state_part_in_r²SCAN_eV": -1.81}], "in_r²SCAN": {"bader_charge_without_and_with_the_hole_e": [1.63, 0.47], "species'_gain_of_bader_electrons_with_the_hole": 0.26, "correction_for_the_hole's_images_already_included_eV": 2.63}}, {"line": "O 1s", "atom": "O3", "which_is": "O in AcOH, bonded to H and C", "atoms_like_it_with_itself": 1, "bond_lengths_ang": {"H": [1.1], "C": [1.28]}, "hydrogen_bonds": ["donated to O, 1.35 Å from the H"], "height_over_the_clean_face's_outermost_heavy_atom_ang": 1.8, "binding_energy_eV": {"r²SCAN": 537.62, "HSE06": 537.61, "PBEsol": 537.61}, "shifts": [{"from": "the substrate's own line", "eV": {"r²SCAN": 2.96, "HSE06": 2.97, "PBEsol": 2.78}, "initial-state_part_in_r²SCAN_eV": 1.38, "final-state_part_in_r²SCAN_eV": 1.58}, {"from": "free AcOH's O bonded to H and C", "eV": {"r²SCAN": -2.52, "HSE06": -2.54, "PBEsol": -2.53}, "initial-state_part_in_r²SCAN_eV": -0.69, "final-state_part_in_r²SCAN_eV": -1.83}], "in_r²SCAN": {"bader_charge_without_and_with_the_hole_e": [-1.25, -0.71], "species'_gain_of_bader_electrons_with_the_hole": 0.17, "correction_for_the_hole's_images_already_included_eV": 2.69}}, {"line": "C 1s", "atom": "C4", "which_is": "C in AcOH, bonded to 3 H and C", "atoms_like_it_with_itself": 1, "bond_lengths_ang": {"H": [1.09, 1.09, 1.09], "C": [1.5]}, "height_over_the_clean_face's_outermost_heavy_atom_ang": 2.5, "binding_energy_eV": {"r²SCAN": 290.27, "HSE06": 290.33, "PBEsol": 290.22}, "shifts": [{"from": "free AcOH's C bonded to 3 H and C", "eV": {"r²SCAN": -1.31, "HSE06": -1.28, "PBEsol": -1.34}, "initial-state_part_in_r²SCAN_eV": -0.1, "final-state_part_in_r²SCAN_eV": -1.21}], "in_r²SCAN": {"bader_charge_without_and_with_the_hole_e": [-0.02, -1.14], "species'_gain_of_bader_electrons_with_the_hole": 0.11, "correction_for_the_hole's_images_already_included_eV": 2.85}}, {"line": "Zr 3d5/2", "atom": "Zr5", "which_is": "surface Zr bonded to 6 O, and to O of the species", "atoms_like_it_with_itself": 1, "bond_lengths_ang": {"O": [2.09, 2.1, 2.1, 2.19, 2.22, 2.28], "species O": [2.22]}, "height_over_the_clean_face's_outermost_heavy_atom_ang": -1.5, "binding_energy_eV": {"r²SCAN": 186.21, "HSE06": 186.23, "PBEsol": 185.89}, "shifts": [{"from": "the substrate's own line", "eV": {"r²SCAN": 0.1, "HSE06": 0.11, "PBEsol": 0.11}, "initial-state_part_in_r²SCAN_eV": 0.0, "final-state_part_in_r²SCAN_eV": 0.1}], "in_r²SCAN": {"bader_charge_without_and_with_the_hole_e": [2.69, 2.75], "correction_for_the_hole's_images_already_included_eV": 2.24}}, {"line": "O 1s", "atom": "O6", "which_is": "surface O bonded to H and Zr", "atoms_like_it_with_itself": 1, "bond_lengths_ang": {"H": [0.96], "Zr": [2.14]}, "hydrogen_bonds": ["accepted from O, 1.35 Å from the H"], "height_over_the_clean_face's_outermost_heavy_atom_ang": 0.4, "binding_energy_eV": {"r²SCAN": 536.42, "HSE06": 536.37, "PBEsol": 536.45}, "shifts": [{"from": "the substrate's own line", "eV": {"r²SCAN": 1.76, "HSE06": 1.74, "PBEsol": 1.63}, "initial-state_part_in_r²SCAN_eV": 0.47, "final-state_part_in_r²SCAN_eV": 1.29}], "in_r²SCAN": {"bader_charge_without_and_with_the_hole_e": [-1.27, -0.82], "correction_for_the_hole's_images_already_included_eV": 2.48}}, {"line": "Zr 3d5/2", "atom": "Zr7", "which_is": "surface Zr bonded to 6 O", "atoms_like_it_with_itself": 1, "bond_lengths_ang": {"O": [1.97, 2.09, 2.17, 2.18, 2.19, 2.21]}, "height_over_the_clean_face's_outermost_heavy_atom_ang": -1.4, "binding_energy_eV": {"r²SCAN": 186.4, "HSE06": 186.45, "PBEsol": 186.07}, "shifts": [{"from": "the substrate's own line", "eV": {"r²SCAN": 0.29, "HSE06": 0.33, "PBEsol": 0.29}, "initial-state_part_in_r²SCAN_eV": 0.19, "final-state_part_in_r²SCAN_eV": 0.1}], "in_r²SCAN": {"bader_charge_without_and_with_the_hole_e": [2.64, 2.68], "correction_for_the_hole's_images_already_included_eV": 2.22}}], "agreement_of_the_functionals": {"shifts_whose_sign_they_agree_on": 9, "shifts_whose_sign_they_disagree_on": 0, "their_mean_span": "0.09 eV, or 6% of the shifts' mean size"}, "clean_face's_top_atoms'_binding_energies_in_r²SCAN_eV": ["O bonded to H and 2 Zr, 0.0 Å deep: 535.68", "O bonded to H and 2 Zr, 0.3 Å deep: 536.22", "Zr bonded to 7 O, 1.2 Å deep: 186.55", "O bonded to 3 Zr, 1.2 Å deep: 534.07", "Zr bonded to 6 O, 1.7 Å deep: 185.88", "O bonded to 4 Zr, 2.6 Å deep: 534.58", "Zr bonded to 7 O, 2.0 Å deep: 186.24", "O bonded to 3 Zr, 1.8 Å deep: 534.34", "O bonded to 3 Zr, 2.8 Å deep: 534.17"], "structure": {"about": "In Å, with z along the outward normal. The atoms with lines are numbered, and the rest of the species and the slab's nearest atoms follow.", "cell_ang": [[11.97, 0.0, 0.0], [-4.981, 11.115, 0.0], [0.0, 0.0, 24.0]], "atoms": ["O1 0.00 0.00 0.00", "C2 0.09 0.85 0.91", "O3 -0.79 1.75 1.15", "C4 1.29 0.86 1.80", "Zr5 -0.28 -0.19 -2.20", "O6 -2.78 1.84 -0.27", "Zr7 0.24 3.77 -2.10", "H 1.96 1.64 1.41", "H 1.80 -0.09 1.76", "H 1.02 1.13 2.82", "H -1.66 1.74 0.48", "H -3.59 1.97 0.22", "O 1.31 3.08 -3.61", "O -0.31 -0.60 -4.24", "O -0.71 1.92 -1.85", "O 1.71 0.40 -2.49", "O -1.55 -1.77 -1.64", "Zr -2.80 2.22 -2.38", "O -0.85 5.58 -1.60", "O -1.60 3.85 -3.28", "O 1.69 5.38 -1.87", "O 1.87 2.77 -1.00", "O 0.95 -2.03 -1.98", "O -2.37 0.25 -3.00", "H -3.87 -0.21 -0.56", "H 3.29 0.37 -0.32", "H 2.39 3.45 -0.54", "O -4.80 1.62 -2.10", "O -3.90 4.04 -2.16", "O 3.75 -0.38 -0.71", "O -4.44 -0.88 -0.97", "Zr 3.02 1.94 -2.72", "Zr 0.41 7.15 -2.32", "Zr 2.87 -1.44 -2.40", "Zr -2.05 0.34 -5.12"]}, "run_times": ["the ground state of a slab in VASP, in PBEsol and then r²SCAN and then HSE06, with its answer to a field (134 atoms): 4,811 s on 16 vCPUs (AMD EPYC).", "a core hole of a slab in VASP, in PBEsol and then r²SCAN and then HSE06, 7 runs (134 atoms): 1,775 to 3,249 s each on 16 vCPUs (AMD EPYC, Intel Xeon)."]}